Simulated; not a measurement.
{"formula": "Ac2BiIrO8", "space_group": "P-1", "property": "relaxed structure and formation energy", "method": {"name": "r²SCAN", "program": "dft", "known_error": "On oxides and halides in our tests, it missed measured formation enthalpies by 0.07 eV per atom and volumes by 1% on average."}, "notes": ["A learned potential took the relaxation's first steps, and DFT finished it. No distortion of lower symmetry was looked for, except any that an order of spins or orbitals brings, so the crystal may be unstable against one.", "The values with spin–orbit coupling rest on a further run, with no atom moved and the spins started along c. All the others leave it out. In our tests on four compounds of Pb, formation energies lay 0.12 eV per atom below measured enthalpies on average without the coupling, and 0.03 below with it.", "The hull is built from a list of measured and predicted phases of these elements, in the same method. Most of those were relaxed by a learned potential and then loosely by DFT, which in a few left the potential's cell as it was.", "In our tests the cohesive energies of 22 transition metals missed by 0.4 eV per atom on average, and a compound carries its elements' errors in proportion.", "Without spin–orbit coupling, which lowers free atoms of Tl, Pb, Bi and Po, the cohesive energy is too high.", "A label such as O1 counts that element's sites, in the structure's order.", "Our list of phases has no other structure of this formula, so none was compared.", "Actinium has no stable isotope, so this crystal is radioactive.", "Its gap is called direct or indirect in the zone of the magnetic cell, which is twice as large as the crystal's primitive cell and folds its bands.", "The magnetic orders were compared without spin–orbit coupling, which is strong on Ir, and can change which is lowest.", "r²SCAN can choose the wrong magnetic order, or give one to a crystal that really has none."], "caution": "Some of these results are doubtful; see the notes after them.", "structure": {"cell": {"a": 5.391, "b": 6.284, "c": 6.442, "alpha": 75.87, "beta": 75.69, "gamma": 70.29}, "sites": [["Bi", "1a", 0, 0, 0], ["Ac", "2i", 0.3831, 0.3525, 0.3096], ["Ir", "1b", 0, 0, 0.5], ["O", "2i", 0.2141, 0.0669, 0.2082], ["O", "2i", 0.2016, 0.6811, 0.5297], ["O", "2i", 0.2298, 0.06, 0.6647], ["O", "2i", 0.2557, 0.6692, 0.0175]], "relaxed_in": "r²SCAN", "before_relaxation": {"source": "a calculated one from the Alexandria database", "space_group": "P-1", "cell": {"a": 5.499, "b": 6.294, "c": 6.526, "alpha": 75.75, "beta": 75.77, "gamma": 70.42}, "sites": [["Bi", "1a", 0, 0, 0], ["Ac", "2i", 0.3902, 0.3528, 0.3087], ["Ir", "1b", 0, 0, 0.5], ["O", "2i", 0.2083, 0.0756, 0.2108], ["O", "2i", 0.212, 0.68, 0.525], ["O", "2i", 0.2271, 0.0638, 0.6614], ["O", "2i", 0.2637, 0.6653, 0.0174]]}}, "values": {"formation_energy_eV_per_atom": -2.129, "energy_above_hull_meV_per_atom": 8, "cohesive_energy_eV_per_atom": 5.39, "band_gap_eV": 0.94, "gap_is_direct": false, "least_direct_gap_eV": 0.99, "density_g_per_cm3": 8.33, "volume_Å3_per_atom": 16.33, "magnetic_order": "antiferromagnetic", "kind_of_order_is_decided_in_this_method": true, "net_moment_μB_per_formula_unit": 0.0, "formation_energy_with_spin_orbit_eV_per_atom": -2.095, "band_gap_with_spin_orbit_eV": 0.91, "dimensions_of_bonding": 3, "is_polar": false, "nearest_neighbours_Å": {"Ir–O": 1.92, "Bi–O": 2.07, "Ac–O": 2.42}, "neighbours": {"Bi": "6 O (2 at 2.07, 2 at 2.16 and 2 at 2.22 Å) [BiO₆ octahedron, angles 74 to 106°]", "Ac": "8 O (7 at 2.42 to 2.72 and 1 at 3.13 Å)", "Ir": "6 O (2 at 1.92, 2 at 1.98 and 2 at 1.99 Å) [IrO₆ octahedron, angles 84 to 96°]", "O1": "1 Ir at 1.98 Å, 1 Bi at 2.16 Å (Ir–O–Bi 102°) and 1 Ac at 2.54 Å", "O2": "1 Ir at 1.92 Å and 3 Ac (1 at 2.57, 1 at 2.62 and 1 at 3.13 Å)", "O3": "1 Ir at 1.99 Å, 1 Bi at 2.22 Å (Ir–O–Bi 100°) and 2 Ac at 2.71 and 2.72 Å", "O4": "1 Bi at 2.07 Å and 2 Ac at 2.42 and 2.49 Å"}, "shortest_distances_of_other_pairs_Å": {"Bi–Ir": 3.22, "Ac–Ir": 3.34, "Bi–Ac": 3.72}, "lowest_mixture_of_other_formulas": [{"formula": "Ac2IrO6", "space_group": "P2_1/c", "share_of_atoms": 0.6, "formation_energy_eV_per_atom": -2.481, "structure_is_from": "Alexandria"}, {"formula": "AcBiO4", "space_group": "P2_1/c", "share_of_atoms": 0.2, "formation_energy_eV_per_atom": -2.167, "structure_is_by_analogy": true}, {"formula": "Bi3IrO7", "space_group": "P-1", "share_of_atoms": 0.183, "formation_energy_eV_per_atom": -1.172, "structure_is_by_analogy": true}, {"formula": "O2", "space_group": "C2/m", "share_of_atoms": 0.017, "formation_energy_eV_per_atom": -0.028, "structure_is_from": "the Materials Project"}], "energy_above_that_mixture_meV_per_atom": 8}, "notes_on_the_results": {"notes": ["Through its 6 O, Bi shares edges with 2 Ac and 2 Ir, and corners with 6 Ac. Through its 8 O, Ac shares a face with 1 Ir, edges with 1 Bi, 4 Ac and 1 Ir, and corners with 3 Bi, 2 Ac and 1 Ir. Through its 6 O, Ir shares faces with 2 Ac, edges with 2 Bi and 2 Ac, and corners with 2 Ac.", "The formation energy is relative to rhombohedral Bi, fcc Ac, fcc Ir and O₂ molecules.", "Spin–orbit coupling changes the gap by at most a third, and on average narrows the direct gaps by under a third of the least one, so the bands are taken not to be inverted by it.", "Without a U, the gap in r²SCAN of a compound with moments on an open d shell can be several times too narrow."]}, "run_times": {"relaxation_and_ground_state": ["The learned potential PET-MAD, first guess at the structure, which DFT may not use (12 atoms): 14 s on 4 vCPUs (AMD EPYC).", "r²SCAN single point, 2 runs (12 atoms): 37 s (96 k-points, light settings) and 69 s (60 k-points, spin-polarised) on 4 vCPUs (Intel Xeon).", "r²SCAN single point, 12 runs (spin-polarised): from 14 s (12 atoms, 96 k-points, light settings) to 80 s (12 atoms, 240 k-points) on 16 vCPUs, summing to 5.5 min.", "r²SCAN relaxation (12 atoms, 96 k-points, spin-polarised, 9 steps): 94 s on 16 vCPUs (AMD EPYC).", "r²SCAN single point with band energies, 3 runs (24 atoms, spin-polarised): from 33 s (40 k-points, bands at 13 k-points) to 2.0 min (120 k-points, bands at 194 k-points) on 16 vCPUs (AMD EPYC), summing to 3.9 min.", "r²SCAN+SOC single point with band energies, 2 runs (24 atoms, 40 k-points): 7.0 min (bands at 13 k-points) and 32 min (with a search for the band edges over many further k-points) on 16 vCPUs.", "Together these used 13 vCPU-hours."]}}